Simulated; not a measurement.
{"title": "Diffusion of Os through β-W, by vacancies", "series": ["Guests in β-W, on the host's site", "Os in elemental metals, on the host's site"], "method": "Plane-wave PAW DFT in our DFT code, in a neutral periodic cell of the ideal crystal, of fixed size, at 0 K, with no zero-point energy or spin–orbit coupling. The learned potentials PET-MAD-S 1.6 and PET-OMat-S 1.0 proposed starting structures, and give none of the values. r²SCAN relaxed them with quicker settings: a 2×2×2 k-mesh, a smearing of 0.2 eV, coarser grids, larger cores for a host's late metals, and plane waves that fade out around 390 eV. r²SCAN's energies are single points at those structures, on a 5×5×5 mesh (interpolated from a coarser one) with that cutoff at 570 eV and a search for lower electronic and magnetic states, and are extrapolated from a smearing of 0.1 eV to none. PBEsol, RPBE and optB86b-vdW gave single points on the coarse mesh, with spin only where r²SCAN has moments and with those structures stretched to each one's own lattice, and take r²SCAN's correction for the mesh.", "search": "As the barrier was high, each potential led a search of its own. In the one that is kept, the potential found 16 forms and tried 60 paths between them. Over both, r²SCAN made 46 relaxations, screened the saddles that could matter by single points, and made 12 climbing-image elastic bands, from bent starts. No saddle's vibrations were calculated. The search allows one vacancy, within 5.1 Å of the guest, and at most one host atom on a wrong site, so it leaves out clusters of vacancies. This is diffusion through the perfect lattice, while in a real film grain boundaries are often much faster.", "definitions": "The migration barrier is the highest saddle of the lowest path found on which the guest can travel without end, over the defect's lowest form. The pair has to travel as a whole, so the vacancy must also get round the guest, or leave it and come back. A binding energy is positive where the two attract. The activation energies are the highest saddle over the lone guest on its site, with and without the cost of making the vacancy, and hold at low temperature while few guests are paired. But where a vacancy costs less than the binding energy, most guests on these sites are paired in equilibrium, so the one with equilibrium vacancies counts from the pair, and equals the migration barrier. Clusters aren't allowed for. A guest that prefers another sort of site has to pay that difference too. A removed host atom joins the host. A relaxation volume is by how much the defect would swell a free crystal, and directions are on the conventional cell's three axes.", "known_errors": "Against measurements, the main method's activation energies were 7% off on average (0.23 eV, and at worst 32% too low, for Pt in Pt) for self-diffusion in 9 metals, and 6% off on average (0.22 eV, and at worst 17% too high, for Al in Zr) for 14 solutes in Ni, W, Ti and Zr. Differences between guests in one host were off by 0.28 eV, which is 74% of their mean size, and 10 of the 11 over 0.3 eV had the right sign. That misses our mark for the differences. The barrier wasn't checked apart from the other terms. In tests, a final mesh 1.6 times as dense moved 9 barriers by 0.01 eV on average (0.4% of their size, and 0.03 eV at most), and 21 vacancies' formation energies by 0.03 eV on average (1.4% of their size, and 0.13 eV at most). Cells of twice the size moved 14 barriers by 0.09 eV on average (3.0% of their size, and 0.39 eV at most), and 12 vacancies' formation energies by 0.07 eV on average (2.3% of their size, and 0.29 eV at most). VASP in our DFT code's place moved 7 barriers by 0.01 eV on average (0.3% of their size, and 0.02 eV at most), and 4 vacancies' formation energies by 0.01 eV on average (0.3% of their size, and 0.02 eV at most). The search can miss a lower path or form. Of 53 routes that a test searched again, twice as hard and with other potentials, 4 ended with a saddle or a resting form over 0.1 eV lower, and 2 with one that much higher, by up to 23% of the barrier. Binding energies are less sure in proportion. The denser mesh moved 7 of them by 0.03 eV on average (9% of their size, and 0.06 eV at most), and the larger cells moved 10 by 0.04 eV (10%, and 0.14 eV at most).", "host": {"name": "β-W", "structure": "A15 (the β phase)", "space_group": "Pm-3n (223)", "r²SCAN lattice constants, Å": [5.054, 5.054, 5.054], "r²SCAN bulk modulus, GPa": 314, "supercell": "128 sites, at least 14.29 Å from their images"}, "values": {"migration barrier, eV": {"r²SCAN": 3.67, "PBEsol": 3.46, "RPBE": 3.37, "optB86b-vdW": 3.35}, "vacancy's formation energy, eV": {"r²SCAN": 3.76, "PBEsol": 3.75, "RPBE": 3.47, "optB86b-vdW": 3.61}, "activation energy with equilibrium vacancies, eV": {"r²SCAN": 7.19, "PBEsol": 7.03, "RPBE": 6.63, "optB86b-vdW": 6.76}, "binding energy of the lowest pair, eV": {"r²SCAN": 0.24, "PBEsol": 0.19, "RPBE": 0.22, "optB86b-vdW": 0.2}, "activation energy at a fixed concentration of vacancies, eV": {"r²SCAN": 3.42, "PBEsol": 3.27, "RPBE": 3.16, "optB86b-vdW": 3.15}, "the path's highest hop that moves the guest": {"in which": "the guest moves 2.79 Å", "its top over the lowest pair, eV": {"r²SCAN": 3.67, "PBEsol": 3.46, "RPBE": 3.37, "optB86b-vdW": 3.35}}, "directions": "That barrier is for travel in all three dimensions.", "agreement": "r²SCAN, PBEsol, RPBE and optB86b-vdW put the migration barrier from 3.35 to 3.67 eV, a spread of 9% of r²SCAN's value."}, "rates": {"about": "Each is log₁₀ of a rate in s⁻¹, as ν exp(−E/kT) with that functional's energy. ν is 3.5 THz, the frequency in a sine-shaped well of the limiting hop's r²SCAN height, length and mass. That leaves out the entropy and the number of equivalent hops, which can add two or more decades, and an error of 0.1 eV is 0.75 decades at 400 °C.", "one pair's passages over the highest saddle": {"100 °C": {"r²SCAN": -37.0, "PBEsol": -34.2, "RPBE": -33.0, "optB86b-vdW": -32.7}, "400 °C": {"r²SCAN": -14.9, "PBEsol": -13.4, "RPBE": -12.7, "optB86b-vdW": -12.6}, "800 °C": {"r²SCAN": -4.7, "PBEsol": -3.7, "RPBE": -3.3, "optB86b-vdW": -3.2}}, "one guest atom's, with equilibrium vacancies": {"100 °C": {"r²SCAN": -84.5, "PBEsol": -82.4, "RPBE": -77.0, "optB86b-vdW": -78.8}, "400 °C": {"r²SCAN": -41.3, "PBEsol": -40.1, "RPBE": -37.1, "optB86b-vdW": -38.1}, "800 °C": {"r²SCAN": -21.2, "PBEsol": -20.5, "RPBE": -18.6, "optB86b-vdW": -19.2}}}, "the lowest form, in r²SCAN": {"form": "The guest is on a site of W, 0.01 Å from its centre. Empty site: W (2.8 Å from the guest).", "guest's nearest atoms' distances, Å": {"W": [2.73, 2.78, 2.78, 2.8, 2.8, 2.81, 2.82, 2.82, 2.82, 2.82, 2.83]}, "guest's Bader charge, e": -1.35, "guest's Bader volume, Å³": 20.2, "guest's moment, μB": 0.0, "relaxation volume, Å³": -8.8, "atoms around the guest (x y z from it, Å)": "W -1.10 0.00 2.50; W 2.47 -1.26 0.02; W 2.47 1.27 0.02; W -0.01 -2.50 1.25; W -0.01 2.50 1.25; W -1.27 0.00 -2.51; W -0.01 -2.52 -1.27; W -0.01 2.52 -1.27; W 1.26 0.00 -2.52; W -2.52 -1.27 0.00; W -2.52 1.27 0.00"}, "the highest saddle, in r²SCAN": {"on a hop in which": "the guest moves 2.79 Å", "guest's nearest atoms' distances, Å": {"W": [2.5, 2.56, 2.56, 2.72, 2.72, 3.08, 3.25, 3.25]}, "guest's Bader charge, e": -0.9, "guest's Bader volume, Å³": 21.1, "guest's moment, μB": 0.0, "relaxation volume, Å³": -7.1, "atoms around the guest (x y z from it, Å)": "W -2.03 0.00 1.46; W 1.81 1.31 -1.25; W 1.81 -1.31 -1.25; W -0.83 2.59 0.12; W -0.83 -2.59 0.12; W 2.76 0.00 1.36; W 1.65 2.45 1.36; W 1.65 -2.45 1.36"}, "path": {"about": "Energies here are r²SCAN's with the quicker settings, over form A, which is the lowest with the final ones. These hops can be repeated without end, and each round advances the guest by 2.92 Å along [1 -1 -1] on average.", "forms": {"A": {"energy, eV": 0.0, "form": "The guest is on a site of W, 0.01 Å from its centre. Empty site: W (2.8 Å from the guest)."}, "B": {"energy, eV": 0.09, "form": "The guest is on a site of W, 0.01 Å from its centre. Empty site: W (4.6 Å from the guest)."}, "C": {"energy, eV": 0.58, "form": "The guest is on a site of W, 0.02 Å from its centre. Empty site: W (4.4 Å from the guest)."}, "D": {"energy, eV": 1.14, "form": "The guest is on a site of W, 0.03 Å from its centre. Empty site: W (2.8 Å from the guest)."}, "E": {"energy, eV": 0.56, "form": "The guest is on a site of W, 0.01 Å from its centre. Empty site: W (3.1 Å from the guest)."}}, "hops": [{"from": "A", "to": "B", "in which": "an atom of W moves 2.22 Å", "top, eV": 2.19}, {"from": "B", "to": "C", "in which": "an atom of W moves 2.69 Å", "top, eV": 3.02}, {"from": "C", "to": "B", "in which": "an atom of W moves 2.69 Å", "top, eV": 3.02}, {"from": "B", "to": "A", "in which": "an atom of W moves 2.22 Å", "top, eV": 2.19}, {"from": "A", "to": "D", "in which": "the guest moves 2.79 Å", "top, eV": 3.66}, {"from": "D", "to": "E", "in which": "an atom of W moves 2.67 Å", "top, eV": 3.4}, {"from": "E", "to": "E", "in which": "an atom of W moves 2.2 Å", "top, eV": 2.68}, {"from": "E", "to": "D", "in which": "an atom of W moves 2.67 Å", "top, eV": 3.4}, {"from": "D", "to": "A", "in which": "the guest moves 2.79 Å", "top, eV": 3.66}]}, "run_times": ["r²SCAN relaxation of the perfect supercell, in our DFT code (128 atoms): 149 s on 16 vCPUs (AMD EPYC).", "r²SCAN single points at the full cutoff, on the fine mesh with a search for lower electronic states, and on the coarse mesh, in our DFT code, 7 runs (127 to 128 atoms): 56 to 71 s each on one H100.", "single points in PBEsol, RPBE, optB86b-vdW, in our DFT code, 4 runs (127 to 128 atoms): 12 to 49 s each on one H100.", "relaxations of a reference crystal or molecule in each functional, in our DFT code, 6 runs (1 to 8 atoms): 9 to 31 s each on 8 vCPUs (AMD EPYC, AMD EPYC 9755).", "a search for forms and paths with the learned potential PET-OMat-S 1.0, which only proposes structures (127 atoms): 550 s on 8 vCPUs (AMD EPYC).", "a stretch of the search for the lowest path, which is many r²SCAN relaxations and elastic bands, in our DFT code, 2 runs (127 atoms): 247 to 265 s each on one H100.", "a search for forms and paths with the learned potential PET-MAD-S 1.6, which only proposes structures (127 atoms): 803 s on 8 vCPUs (Intel Xeon).", "a search for single sites' forms with the learned potential PET-OMat-S 1.0, which only proposes structures, 2 runs (127 to 128 atoms): 57 to 519 s each on 4 vCPUs (AMD EPYC, Intel Xeon).", "r²SCAN relaxations of one site, in our DFT code, 2 runs (127 to 128 atoms): 580 to 1,081 s each on 8 vCPUs (AMD EPYC 9755, Intel Xeon)."]}